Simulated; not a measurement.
{"formula": "Ga3AlP4", "space_group": "P-43m", "property": "a dopant's or impurity's charge states, levels and formation energy", "of": {"defect": "Ce on Al's site"}, "series": ["Guests on Al's site in Ga3AlP4 (P-43m)", "Ce on Al's site in different crystals"], "results": {"r²SCAN": {"method": {"name": "r²SCAN supercell at one k-point, searched from several starting structures in PBEsol, corrected for its size, and set against HSE06's band edges, with the energies of the states that are stable or nearly so from a larger supercell of 96 atoms", "program": "VASP 6.6.1 for the supercells and the alignment of the band edges, and our DFT code for the host's permittivities, gap in HSE06 and competing phases, with our own scripts for the search, the relaxations and the size correction", "known_error": "Levels of a 4f shell weren't checked against measurement. In r²SCAN, Eu's lay 1.1 and 2.9 eV nearer the valence band, in two crystals, than an empirical model of spectra puts them. Formation energies were checked only for 8 interstitial 3d metals in Si, and were 0.43 eV (16%) from measured ones on average, and mostly too low.", "formation_energies": "They are VASP's, all lowered by 0.01 eV, which is our DFT code's difference from it on single points at a charge of 0, each with its own elements. That is because VASP's PAW files here are lighter."}, "values": {"host_band_gap_in_HSE06_eV": 2.29, "stable_charges": [1, 0], "transition_levels": [{"charges": "+1/0", "above_valence_band_eV": 0.56, "below_conduction_band_eV": 1.73}], "formation_energy_with_fermi_level_at_valence_band_top_eV": {"+2": 3.15, "+1": 2.61, "0": 3.17, "-1": 5.61, "-2": 8.4}, "formation_energy_with_fermi_level_in_mid_gap_eV": 3.17, "growth_for_these_energies": {"favours_the_defect": "most", "chemical_potentials_from_elements_at_0_K_eV": {"Ce": -3.47, "Al": -1.4}, "in_equilibrium_with": ["solid AlP from the Materials Project", "solid CeP from the Materials Project"]}, "unpaired_electrons": {"+1": 0, "0": 1}}, "bader_charges": {"method": "Bader's partition of r²SCAN's density in our DFT code, on VASP's structures and spins, in units of e. They are usually much smaller than formal charges.", "by_the_cell's_charge": {"+1": {"guest": 1.69, "atom_that_it_replaces": 2.21, "nearest_neighbours": [{"element": "P", "count": 4, "mean_charge": -0.99, "in_the_perfect_crystal": -1.24}]}, "0": {"guest": 1.65, "atom_that_it_replaces": 2.21, "nearest_neighbours": [{"element": "P", "count": 4, "mean_charge": -1.1, "in_the_perfect_crystal": -1.24}]}}}, "second_code": {"method": "Our DFT code repeated the stable states in r²SCAN as single points on VASP's structures and spins, with its own PAW files and its own energies of the elements. It then searched each for a lower electronic state, with the spin free and the atoms held. The structures, the band edges, any change in a larger supercell and any hydrogen-like estimate are taken from the first calculation, so those aren't checked.", "levels_above_valence_band": {"(+1/0)": {"VASP_eV": 0.56, "dft_eV": 0.54, "difference_as_percent_of_the_gap": -0.7}}, "formation_energy_from_the_elements_in_mid_gap": {"VASP_eV": 1.11, "dft_eV": 1.1, "difference_as_percent": -1.0}, "search_by_charge": {"+1": "It found no state more than 0.05 eV lower.", "0": "It found no state more than 0.05 eV lower."}}, "g0w0": {"method": "Our DFT code ran G₀W₀ from r²SCAN, without spin–orbit coupling, on the host's own cell, with a k-mesh of 3×3×3, and on the defect's closed shells, with the supercell's 48 sites and one k-point. A closed shell's quasiparticle gives the level with the atoms held, and our own code corrects that for the cell's size, taking its charge as a point. VASP's energy of the relaxation that follows is added where an electron leaves, and subtracted where one arrives. A level that takes several electrons at once is the mean of its steps. These levels weren't converged in the cell's size or checked against measurements, and a d or f level can depend strongly on the functional from which G₀W₀ starts.", "host's_gap_eV": 2.5, "levels": {"(+1/0)": {"r²SCAN's_level_as_percent_of_HSE06's_gap": 24, "doubt": "Our DFT code warned of this quasiparticle, or it mixes several of r²SCAN's orbitals.", "G₀W₀'s_level_above_its_valence_band_eV": 0.73, "as_percent_of_its_gap": 29, "steps": [{"from_charge": 1, "to_charge": 0, "G₀W₀'s_level_with_the_atoms_held_eV": 0.9, "r²SCAN's_relaxation_energy_eV": 0.24, "change_in_a_larger_supercell_eV": 0.07}]}}}}, "HSE06": {"method": {"name": "HSE06 supercell at one k-point, with the atoms relaxed from where r²SCAN left them after a search in PBEsol, and corrected for its size, with r²SCAN's changes of energy in a larger supercell of 96 atoms", "program": "Our DFT code, after the semilocal runs in VASP 6.6.1, with our own scripts for the search, the relaxations and the size correction", "known_error": "Levels of a 4f shell weren't checked against measurement. In r²SCAN, Eu's lay 1.1 and 2.9 eV nearer the valence band, in two crystals, than an empirical model of spectra puts them."}, "values": {"host_band_gap_eV": 2.29, "stable_charges": [0], "transition_levels": []}}, "DD-RSH-CAM": {"method": {"name": "DD-RSH-CAM supercell at one k-point, with the atoms relaxed from where r²SCAN left them after a search in PBEsol, and corrected for its size, with r²SCAN's changes of energy in a larger supercell of 96 atoms", "program": "Our DFT code, after the semilocal runs in VASP 6.6.1, with our own scripts for the search, the relaxations and the size correction", "known_error": "Levels of a 4f shell weren't checked against measurement. In r²SCAN, Eu's lay 1.1 and 2.9 eV nearer the valence band, in two crystals, than an empirical model of spectra puts them."}, "values": {"host_band_gap_eV": 2.37, "stable_charges": [0], "transition_levels": []}}}, "formation_energy_from_the_elements_in_mid_gap": {"about": "The guest comes from its element at 0 K, and any atom that it replaces returns to its own, so no compound limits their chemical potentials. The Fermi level is in the middle of HSE06's gap, and each method has its own lowest charge there. The elements have r²SCAN's structures and magnetic orders in each method, but for weak moments and moves worth under 0.05 eV, and any change that r²SCAN found in a larger supercell is added in each. Unless it's noted otherwise, the r²SCAN and rev-vdW-DF2 values are VASP's, shifted by our DFT code's difference from it on single points in r²SCAN. The HSE06 value comes from the same code and supercells as its levels, with no dispersion forces. The rev-vdW-DF2 value comes from single points in VASP on r²SCAN's structures and spins, at each charge within 0.5 eV of the lowest in r²SCAN. HSE06's and rev-vdW-DF2's formation energies haven't been checked against measurements. HSE06's value rests on elemental Ce, and a hybrid is poorly suited to a metal with partly filled d bands.", "r²SCAN": {"program": "VASP, shifted towards our DFT code", "charge": 0, "energy_eV": 1.1}, "HSE06": {"program": "our DFT code", "charge": 0, "energy_eV": 0.31, "by_charge_with_fermi_level_at_valence_band_top_eV": {"0": 0.31}}, "rev-vdW-DF2": {"program": "VASP, shifted towards our DFT code", "charge": 0, "energy_eV": 1.75}, "agreement": {"on_the_sign": "they agree", "spread_eV": 1.44, "spread_as_percent_of_the_mean_size": 137}}, "explaining_quantities": {"about": "These are for the first supercell, and the charges that came out stable, except those whose energy is only an estimate. Each functional relaxes from the last one's structure, and stops once it's predicted to gain under 8 meV more (16 in r²SCAN, after its first step), so distances may be a few hundredths of an Å off its own minimum, or still the last one's. One k-point can split bonds that should be equal, by as much as 6% for a soft centre in a narrow gap, and so a splitting of that size doesn't show a real distortion. A guest's move off its site may be false too. Orbitals are Kohn–Sham ones at the supercell's one k-point, which misses the band edges, and count from that functional's own valence-band top with no correction for the cell's charge, so they aren't transition levels. The nearest atoms needn't all be bonded.", "host_band_edges_on_r²SCAN's_structure_with_the_mean_potentials_aligned": {"r²SCAN": {"valence_band_top_eV": 0.0, "conduction_band_bottom_eV": 1.89}, "HSE06": {"valence_band_top_eV": -0.26, "conduction_band_bottom_eV": 2.03}}, "host_static_permittivity_in_r²SCAN_principal_values": [10.9, 10.9, 10.9], "r²SCAN": {"moments_and_shares": "within VASP's atomic spheres", "nearest_atoms_of_the_replaced_atom_Å": {"P": [2.36, 2.36, 2.36, 2.36]}, "by_charge": {"+1": {"nearest_atoms_Å": {"P": [2.61, 2.61, 2.62, 3.07]}, "guest_off_its_site_Å": 0.93, "largest_move_of_a_host_atom_Å": 0.4, "the_cell's_moment_μB": 0, "highest_filled_orbital": {"eV": -0.5, "percent_on_the_guest": 24}, "lowest_empty_orbital": {"eV": 0.47, "percent_on_the_guest": 96}}, "0": {"nearest_atoms_Å": {"P": [2.72, 2.72, 2.74, 2.75]}, "guest_off_its_site_Å": 0.11, "largest_move_of_a_host_atom_Å": 0.44, "the_cell's_moment_μB": 1, "moment_on_the_guest_μB": 0.93, "highest_filled_orbital": {"eV": 0.88, "percent_on_the_guest": 96}, "lowest_empty_orbital": {"eV": 1.83, "percent_on_the_guest": 98}}}}, "HSE06": {"moments_and_shares": "Hirshfeld's and Voronoi's, in our DFT code", "nearest_atoms_of_the_replaced_atom_Å": {"P": [2.36, 2.36, 2.36, 2.36]}, "by_charge": {"0": {"nearest_atoms_Å": {"P": [2.71, 2.71, 2.73, 2.74]}, "guest_off_its_site_Å": 0.1, "largest_move_of_a_host_atom_Å": 0.41, "the_cell's_moment_μB": 1, "moment_on_the_guest_μB": 1.01, "highest_filled_orbital": {"eV": -0.25, "percent_on_the_guest": 52}, "lowest_empty_orbital": {"eV": 2.47, "percent_on_the_guest": 6}}}}, "DD-RSH-CAM": {"moments_and_shares": "Hirshfeld's and Voronoi's, in our DFT code", "nearest_atoms_of_the_replaced_atom_Å": {"P": [2.35, 2.35, 2.35, 2.35]}, "by_charge": {"0": {"nearest_atoms_Å": {"P": [2.7, 2.71, 2.72, 2.73]}, "guest_off_its_site_Å": 0.12, "largest_move_of_a_host_atom_Å": 0.44, "the_cell's_moment_μB": 1, "moment_on_the_guest_μB": 1.01, "highest_filled_orbital": {"eV": -0.34, "percent_on_the_guest": 10}, "lowest_empty_orbital": {"eV": 2.61, "percent_on_the_guest": 8}}}}}, "structure": {"host": {"relaxed_in": "r²SCAN", "relaxed_by": "our DFT code", "cell": {"a": 5.459}, "sites": [["Ga", "3c", 0, 0.5, 0.5], ["Al", "1a", 0, 0, 0], ["P", "4e", 0.25, 0.25, 0.25]], "starting_structure": "an ordered model of a disordered alloy, made by putting other elements into a structure from the Materials Project or the Crystallography Open Database and relaxing it with the learned potential PET-OMat"}, "defect_in_r²SCAN": {"supercell_vectors_Å": [[-5.459, -5.459, 5.459], [-5.459, 5.459, 5.459], [-5.459, 0.0, -10.919]], "the_16_nearest_atoms_from_the_guest_by_charge_Å": {"+1": [["P", -2.18, 1.01, -1.03], ["P", 1.02, 1.0, 2.19], ["P", 1.0, -2.19, -1.02], ["P", -1.76, -1.8, 1.76], ["Ga", 2.28, 2.28, 0.6], ["Ga", 2.29, -0.6, -2.27], ["Ga", -0.6, 2.29, -2.29], ["P", 0.84, 0.84, -3.52], ["P", 0.85, 3.52, -0.85], ["P", 3.54, 0.84, -0.83], ["Ga", -0.56, 2.25, 3.37], ["Ga", -3.37, 2.25, 0.55], ["Ga", 2.26, -3.37, 0.57], ["Ga", -3.36, -0.58, -2.27], ["Ga", 2.27, -0.59, 3.37], ["Ga", -0.58, -3.38, -2.27]], "0": [["P", 1.62, 1.52, 1.57], ["P", -1.58, 1.49, -1.64], ["P", -1.54, -1.69, 1.51], ["P", 1.52, -1.67, -1.57], ["Ga", 0.01, 2.71, 2.76], ["Ga", -2.79, 2.7, -0.06], ["Ga", -2.78, -0.12, 2.72], ["Ga", 2.81, 2.71, -0.03], ["Ga", 0.0, 2.7, -2.84], ["Ga", 2.8, -0.1, 2.76], ["Ga", 2.77, -0.11, -2.79], ["Ga", -2.79, -0.1, -2.84], ["Ga", 0.01, -2.9, 2.75], ["Ga", 2.79, -2.89, -0.04], ["Ga", -2.79, -2.9, -0.05], ["Ga", 0.0, -2.9, -2.83]]}}}, "notes": {"on all the methods": ["Charges from +2 to −3 were calculated, in a supercell of 48 atoms whose images lie 9.5 Å apart. There, at one mean-value k-point, away from Γ, VASP relaxed 67 defect structures with PBEsol, and then, with r²SCAN, the best at each charge that the defect held. A relaxation stops, often at its first step in the second functional, once it is predicted to gain under 4 meV more in the first or 8 meV in the second (16 after its first step), and that gain is counted. One that runs out of steps may have up to 50 meV left. The size correction (after Kumagai and Oba) uses a static permittivity of 10.9. Of the structures in PBEsol, 28 began from random distortions, at charges of +1, 0 and −1. Where PBEsol left other forms near the best there, the lowest few were relaxed in r²SCAN too. Last, six in PBEsol began from the best structure of a nearby charge. That stage, with its finds carried to nearby charges, lowered the first supercell's own state by 0.10 eV at 0. Since the first supercell's size can decide between close structures, four more of them, at charges of +1 and 0, were relaxed in r²SCAN in a larger one too. No clearly lower state came of that.", "Only the nearest neighbours are listed, so longer bonds may be left out.", "Every value leaves out spin–orbit coupling, which in r²SCAN narrows the host's gap by 0.02 eV (1%).", "The host was relaxed with its symmetry kept. On a coarser k-mesh that both codes took, VASP's gap with the supercell's PAW files differs from our DFT code's in HSE06 by +0.000 eV (+0.0%), and in DD-RSH-CAM by +0.007 eV (+0.3%).", "DD-RSH-CAM's share of exact exchange comes from the electronic permittivity in r²SCAN, and wasn't made self-consistent. Fitted to the screening in the random-phase approximation on r²SCAN's bands, its inverse range is 1.25 Å⁻¹.", "The search can still miss a lower structure. In 91 settled defects of a random sample, twelve further random starting structures at each charge that they held lowered the least energy at some Fermi level by over 0.1 eV in 11, in r²SCAN's first supercell. The median of those falls was 0.4 eV (17% of the gap), and the largest 1.9 eV. Counting unstable charges too, 27 of 424 states fell by over 0.1 eV. This record's values include no such further random structures.", "At a charge of 0, the stage with random starts replaced the search's earlier state, for a gain of under 0.5 eV. That earlier state may not have gone on to any larger supercell or hybrid, where it could be the lower. ", "To scale any error here, 0.1 eV is 4.4% of this crystal's gap in HSE06. The tests and other runs of ours that the methods' notes cite mostly used earlier builds of the programs."], "on r²SCAN": ["Aligned by the mean electrostatic potential, HSE06's valence-band top lies 0.26 eV below r²SCAN's, and its conduction-band bottom 0.14 eV above r²SCAN's, whose gap is 1.89 eV with the supercell's settings. Unless it is said below, a deep level stays put while those edges move, so its depth changes by that edge's shift.", "With r²SCAN, VASP also relaxed the states that are stable or nearly so in a larger supercell, of 96 atoms whose images lie 13.4 Å apart, and corrected them likewise. That changed their energies by +0.04 eV at +1 and +0.11 eV at 0. One more state was run in that cell, but at a charge of −1, a carrier that was held in the first cell didn't stay localised there by our test, which can be too strict, so its energy is less sure. The results include those changes, while the structures and the relaxation that follows a capture are the first cell's. Any other charge takes the change of the nearest one that was repeated. Counting from the valence-band top, the first cell alone gave (+1/0) at 0.49 eV. A still larger cell might move the formation energy by up to as much again, either way.", "No negative state was found to be stable in the gap (though the crossing (0/−1) lies only 0.15 eV inside the conduction band).", "At a charge of +1, it has 4 P at 2.61 to 3.07 Å, where Al had 4 P at 2.36 Å, and lies 0.9 Å off the site. At a charge of 0, with one unpaired electron and 94% of the atoms' spin on one Ce, it has 4 P at 2.72 to 2.75 Å, where Al had 4 P at 2.36 Å.", "These energies put the crystal 3 meV per atom above its competing phases of other formulas, which is within the functional's error, so it is taken as level with them, which narrows the chemical potentials' range or fixes them.", "Of that relaxation, 0.04 eV is the correction for the cell's size, mostly for the ions' polarisation beyond it. The motion and its forces are only those within the cell. By the forces that set off that motion, the phonons' mean energy is 27 meV. That makes the band 0.19 eV wide at half its height in the cold, and 0.27 eV at 300 K. The two states' parabolas cross 2.3 eV up, which is the classical barrier to capture without light. Any error in HSE06's gap passes into these energies. Stiff modes rule the phonons' mean energy, and far softer ones the atoms' motion, so that Huang–Rhys factor can't be trusted. This isn't the light of a transition within Ce's own d or f shells, which wasn't calculated. In our tests of an earlier version of this method in GaN, emission peaks were 0.15 to 0.9 eV too low, or 4 to 26% of its gap.", "Where Ce has a partly filled d or f shell, its levels are less sure, since r²SCAN misplaces such a shell. Spin–orbit coupling is left out, though it is strong in the f shell of Ce.", "With the Fermi level at the valence-band top, the formation energy is 11.41 eV at a charge of −3. By these runs that charge is never stable, and in a larger cell the defect may not keep it.", "At a charge of +2 and −2, where it isn't stable, the last carriers may be the band's own, which only so small a cell holds near the defect.", "The chemical potentials rest on energies at 0 K in r²SCAN, by our DFT code, of the elements, the host and any competing phases, each relaxed within its symmetry and searched for lower magnetic states in small cells. Those phases were picked from lists of known and predicted crystals by earlier calculations and learned potentials' estimates, so one may have been missed. Unmeasured cells that seem to be only the host with a little of the guest weren't counted.", "The formation energy depends only on the difference between the two chemical potentials, and other pairs may give the same."], "on HSE06": ["Our DFT code then relaxed the perfect cell and six of the defect's structures in HSE06, on the same lattice. The perfect cell's atoms hardly moved. The valence-band top and the gap of 2.29 eV are HSE06's by our DFT code for the crystal's own cell, whose atoms were relaxed likewise, but on a k-mesh and with its symmetry kept. That hardly changed the gap.", "At each structure's end our DFT code searched for a lower electronic state, with the net spin free. The atoms were held in that search, so it can miss a state that is lower only once they have moved. At a charge of −2 the state that counts is that search's, with one unpaired electron, and lies 0.12 eV below the state with three unpaired electrons from which the search began, which is part of its gain on relaxing.", "With r²SCAN, VASP also relaxed the states that are stable or nearly so in a larger supercell, of 96 atoms whose images lie 13.4 Å apart, and corrected them likewise. That changed their energies by +0.04 eV at +1 and +0.11 eV at 0. One more state was run in that cell, but at a charge of −1, a carrier that was held in the first cell didn't stay localised there by our test, which can be too strict, so its energy is less sure. HSE06 wasn't run in that cell, and its energies at those charges are given the same changes. Any other charge takes the change of the nearest one that was repeated.", "The defect is neutral at every Fermi level, with no level found in the gap. No positive state was found to be stable in the gap (though the crossing (+1/0) lies only 0.07 eV inside the valence band). No negative state was found to be stable in the gap (though the crossing (0/−1) lies only 0.29 eV inside the conduction band).", "Counting from the valence-band top, the study from r²SCAN's energies, in the same gap, has (+1/0) at 0.56 eV.", "At a charge of 0, with one unpaired electron and 99% of the atoms' spin on one Ce, it has 4 P at 2.71 to 2.74 Å, where Al had 4 P at 2.36 Å.", "At a charge of +1 it can rearrange, but the best such structure that was found misses being stable by 0.07 eV where it comes nearest: it has 4 P at 2.59 to 2.96 Å, where Al had 4 P at 2.36 Å, and lies 0.8 Å off the site.", "In HSE06 some of the charge is in a band at a charge of −3, so that state is left out.", "The defect's own relaxation in HSE06 gained 0.02 eV at +2, 0.04 eV at +1, 0.01 eV at 0, 0.05 eV at −1 and 0.14 eV at −2.", "Where Ce has a partly filled d or f shell, its levels are less sure, since its starting structures and spins come from semilocal functionals, and a hybrid too can misplace such a shell. Spin–orbit coupling is left out, though it is strong in the f shell of Ce."], "on DD-RSH-CAM": ["Our DFT code then relaxed the perfect cell and six of the defect's structures in DD-RSH-CAM, on the same lattice. The perfect cell's atoms moved by up to 0.01 Å, which gained 0.01 eV, and the defect's structures were given the same moves beforehand. The valence-band top and the gap of 2.38 eV are DD-RSH-CAM's by our DFT code for the crystal's own cell, whose atoms were relaxed likewise, but on a k-mesh and with its symmetry kept. That widened the gap by 0.01 eV. DD-RSH-CAM's share of exact exchange falls from 100% at short range to 11% at long range, which is the inverse of the crystal's electronic permittivity, and is half way between at 0.4 Å.", "At each structure's end our DFT code searched for a lower electronic state, with the net spin free. The atoms were held in that search, so it can miss a state that is lower only once they have moved. At a charge of −2 the state that counts is that search's, with one unpaired electron, and lies 0.12 eV below the state with three unpaired electrons from which the search began, which is part of its gain on relaxing.", "With r²SCAN, VASP also relaxed the states that are stable or nearly so in a larger supercell, of 96 atoms whose images lie 13.4 Å apart, and corrected them likewise. That changed their energies by +0.04 eV at +1 and +0.11 eV at 0. One more state was run in that cell, but at a charge of −1, a carrier that was held in the first cell didn't stay localised there by our test, which can be too strict, so its energy is less sure. DD-RSH-CAM wasn't run in that cell, and its energies at those charges are given the same changes. Any other charge takes the change of the nearest one that was repeated.", "The defect is neutral at every Fermi level, with no level found in the gap. No positive state was found to be stable in the gap (though the crossing (+1/0) lies only 0.08 eV inside the valence band). No negative state was found to be stable in the gap (though the crossing (0/−1) lies only 0.22 eV inside the conduction band).", "Counting from the valence-band top, the study from r²SCAN's energies, in HSE06's gap of 2.3 eV, has (+1/0) at 0.56 eV.", "At a charge of 0, with one unpaired electron and 98% of the atoms' spin on one Ce, it has 4 P at 2.72 Å, where Al had 4 P at 2.35 Å.", "At a charge of +1 it can rearrange, but the best such structure that was found misses being stable by 0.08 eV where it comes nearest: it has 4 P at 2.58 to 2.93 Å, where Al had 4 P at 2.35 Å, and lies 0.8 Å off the site.", "In DD-RSH-CAM some of the charge is in a band at a charge of −3, so that state is left out.", "The defect's own relaxation in DD-RSH-CAM gained 0.06 eV at +2, 0.06 eV at +1, 0.01 eV at 0, 0.07 eV at −1 and 0.17 eV at −2.", "Where Ce has a partly filled d or f shell, its levels are less sure, since its starting structures and spins come from semilocal functionals, and a hybrid too can misplace such a shell. Spin–orbit coupling is left out, though it is strong in the f shell of Ce."]}, "run_times": ["HSE06 single point, with a search for lower states, in our DFT code (48 atoms): 96 s on 8 vCPUs (AMD EPYC).", "HSE06 relaxation, with a search for lower states, in our DFT code, 7 runs (48 atoms): 35 to 1,294 s each on 8 vCPUs (AMD EPYC, Intel Xeon).", "HSE06 band edges of the host in our DFT code (8 atoms): 6 s on 16 vCPUs (AMD EPYC).", "HSE06 relaxation of the host's own cell in our DFT code (8 atoms): 9 s on 8 vCPUs (AMD EPYC).", "HSE06 band edges of the host in our DFT code (8 atoms): 7 s on 8 vCPUs (AMD EPYC).", "DD-RSH-CAM single point, with a search for lower states, in our DFT code (48 atoms): 88 s on 8 vCPUs (AMD EPYC).", "DD-RSH-CAM relaxation, with a search for lower states, in our DFT code, 7 runs (48 atoms): 55 to 3,260 s each on 8 vCPUs (AMD EPYC, Intel Xeon).", "DD-RSH-CAM band edges of the host in our DFT code (8 atoms): 7 s on 16 vCPUs (AMD EPYC).", "DD-RSH-CAM relaxation of the host's own cell in our DFT code (8 atoms): 35 s on 8 vCPUs (Intel Xeon).", "DD-RSH-CAM band edges of the host in our DFT code (8 atoms): 15 s on 8 vCPUs (AMD EPYC).", "HSE06 single point of a reference in our DFT code, 2 runs (1 atoms): 11 to 15 s each on 8 vCPUs (AMD EPYC).", "r²SCAN single point, with a search for lower states, in our DFT code, 3 runs (48 atoms): 35 to 93 s each on 8 vCPUs (Intel Xeon).", "r²SCAN single point of a reference in our DFT code, 2 runs (1 atoms): 7 to 9 s each on 8 vCPUs (Intel Xeon).", "G₀W₀ of the host in our DFT code (8 atoms): 8 s on 16 vCPUs (AMD EPYC).", "G₀W₀ of a doped supercell in our DFT code (48 atoms): 29 s on 16 vCPUs (AMD EPYC)."]}